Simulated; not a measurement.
{"step": "Si3H8* → SiH3SiH2* + SiH3*", "covered_by": "Si*, 16 in the cell, or 13.7 a nm²", "face": "CoSi(100)", "about": "Part of a network of reactions for the thermal atomic layer deposition of CoSi on itself. The slab was cut from the crystal at rev-vdW-DF2's lattice (a = 4.419 Å), and is 7.5 Å thick, with its lowest 50% of atoms held and Co and Si outermost. In rev-vdW-DF2 it had the lowest surface energy, by only 1 to 3%, of 29 endings of 6 low-index faces that aren't polar, each in its smallest cell, at chemical potentials midway between those of the film's equilibria with its two neighbouring solids. In rev-vdW-DF2's tests of this slab with Cl, CO and an adatom, a finer k-mesh than the energies' moved an energy of adsorption by up to 0.008 eV (0.5%), a wider cell (where the site was the same) by 0.005 eV (0.3%), and more held layers by 0.01 eV (0.7%), where the percentages are of those energies' mean size. The clean slab has no moment in rev-vdW-DF2, but r²SCAN+rVV10 has a magnetic state that is 20 meV an atom lower, which isn't used.", "method": "Plane-wave PAW DFT in our DFT code. rev-vdW-DF2 made the structures and vibrations, from starts that learned potentials proposed, and r²SCAN+rVV10, optB88-vdW and RPBE are single points on those structures. optB88-vdW is close kin to rev-vdW-DF2, so their agreement shows little. RPBE has no dispersion, so it binds large fragments too weakly, to the slab and to each other. A star marks what is adsorbed. Energies are electronic, with no zero-point energy unless they say so. PET-MAD ran with D3 dispersion. The slab is Co48Si48, with its lowest 48 atoms held, in a cell of 1.17 nm² by 27.5 Å, with a dipole correction. Its k-mesh is 2×2 shifted for structures and 3×3 for energies, which are extrapolated from a Gaussian smearing of 0.2 eV. Each energy had a search for lower electronic states. rev-vdW-DF2's also tested for a magnet, and the other methods have spin only where it found one. In a bond or a structure the slab's atoms are marked (s) and the layer's (l), and z is from the slab's highest atom under the layer alone. Atoms count as bonded within 1.22 times the sum of their covalent radii plus 0.1 Å, and hollows of different stacking aren't told apart. Wavenumbers are with the slab held still, so by the reduced mass the stretch of a bond to one of its atoms is too low, by up to about half where that atom is much the lighter. The layer is held still too, so the stretch of a heavy atom's bond to one of its light atoms can be several times too low. The layer serves as the surface. Its atoms stay near their places in the lowest arrangement found in which all touch the slab, and none of the slab's moves by over about 1.8 Å. Each energy is taken against that layer alone. Whatever the equation names is added to the whole layer. Whether such a layer would form, or last at a process's temperature, isn't tested here. Each reactant and product is at its lowest found, in a cell of its own with the whole layer. But Si3H8* was sought by landing the free molecule, so a lower form may lie behind a barrier. A path may pass through such a form, and the values still count from the given one.", "the_layer_alone_in_rev-vdW-DF2": {"copies_by_their_bonds": {"Si to 1 Co and 1 Si": 6, "Si to 2 Co and 1 Si": 3, "Si to 1 Co": 2, "Si to 2 Co and 2 Si": 2, "Si to 1 Si": 2, "Si to 2 Co and 3 Si": 1}, "contacts_of_bonding_length_between_copies": {"Si–Si": 22}}, "search": "The learned potential PET-MAD began 18 scans and 40 guesses with the bonds half made, and refined the lowest. DFT tried 3 of its lowest paths, and a lower one may exist. Moves between sites are taken to be faster than the step.", "known_errors": ["Against 15 barriers of small molecules on Ru, Rh, Ir and NiAl, derived from measurements (three are those of functionals that match molecular beams, one of them RPBE), the mean absolute error was 0.41 eV (46% of the mean size) in rev-vdW-DF2, 0.50 (55%) in r²SCAN+rVV10, 0.35 (39%) in optB88-vdW and 0.16 (18%) in RPBE. On average rev-vdW-DF2 put the 7 from the gas 0.56 eV (77%) too low, the 5 splittings on the surface 0.29 eV (31%) too low and the 3 recombinations 0.28 eV (22%) too high. In rev-vdW-DF2, 29 differences between them of over 0.2 eV (0.87 on average) were 58% off, and 86% had the right sign. So rev-vdW-DF2 missed our pass mark (0.2 eV and 25%, with differences under 50% off and 85% right in sign). RPBE met it. Trends between faces are barely tested. No measured case had a halogen, a precursor or a large ligand, or was on Mo or a silicide.", "That check is of clean faces. Among spectators only two values were checked, water's binding among O on Ru and CO's barrier to burning among O on Rh (with 0.44 of a layer, against the measured 0.5), and the mean absolute error was 0.18 eV (20% of the mean size) in rev-vdW-DF2, 0.33 (37%) in r²SCAN+rVV10, 0.18 (21%) in optB88-vdW and 0.27 (30%) in RPBE. These are too few for a pass.", "A lower arrangement may exist. A fragment that is no step's reactant has seldom had such a start.", "Of 161 random states and tops on covered faces, a search twice as long from another seed found one lower by over 0.1 eV for 29 (18%), by 1.12 eV at most, and only a higher one for 25. It found one for 1 of the 2 that had none.", "In 14 random cases with no spin in the narrower cells, VASP's r²SCAN+rVV10 gave the saddles' heights over their two ends within 0.008 eV of this program's on average (1.0% of their mean size), and 0.04 eV at worst."], "outcome": "The top is a saddle that was converged on DFT's forces, with a negative curvature along its mode. DFT relaxations from its two sides gave the structures before and after it. Those could stop at 0.05 eV/Å, so either may be a shelf and no true minimum.", "top_above_the_reactants_eV": {"covered": {"rev-vdW-DF2": 0.95, "r²SCAN+rVV10": 0.95, "optB88-vdW": 1.11, "RPBE": 1.27, "range": "0.32 eV, 30% of their mean size (0.16 eV without RPBE)"}, "clean": {"rev-vdW-DF2": 0.4, "r²SCAN+rVV10": 0.49, "optB88-vdW": 0.37, "RPBE": 0.44}}, "top_above_the_free_molecule_eV": {"covered": {"rev-vdW-DF2": 0.37, "r²SCAN+rVV10": 0.4, "optB88-vdW": 0.42, "RPBE": 1.56, "range": "1.19 eV, 173% of their mean size (0.05 eV without RPBE)", "signs": "agree"}, "clean": {"rev-vdW-DF2": -3.07, "r²SCAN+rVV10": -3.52, "optB88-vdW": -2.78, "RPBE": -1.66}}, "top_above_the_products_eV": {"covered": {"rev-vdW-DF2": 2.17, "r²SCAN+rVV10": 2.23, "optB88-vdW": 2.36, "RPBE": 2.82, "range": "0.65 eV, 27% of their mean size (0.19 eV without RPBE)"}, "clean": {"rev-vdW-DF2": 0.73, "r²SCAN+rVV10": 0.91, "optB88-vdW": 0.56, "RPBE": 0.7}}, "reaction_energy_eV": {"covered": {"rev-vdW-DF2": -1.22, "r²SCAN+rVV10": -1.28, "optB88-vdW": -1.26, "RPBE": -1.55, "range": "0.33 eV, 25% of their mean size (0.06 eV without RPBE)", "signs": "agree"}, "clean": {"rev-vdW-DF2": -0.33, "r²SCAN+rVV10": -0.43, "optB88-vdW": -0.19, "RPBE": -0.26}}, "rise_of_the_top_from_the_clean_face_eV": {"rev-vdW-DF2": 3.44, "r²SCAN+rVV10": 3.92, "optB88-vdW": 3.2, "RPBE": 3.23, "range": "0.72 eV, 21% of their mean size (0.72 eV without RPBE)", "signs": "agree"}, "rates": {"about": "By transition-state theory, at kT/h over the highest in free energy of the top and the two sides, with no tunnelling, diffusion or count of equivalent paths. Where two fragments meet, a constant is per site, and is to be multiplied by both coverages. The adsorbate's atoms vibrate harmonically on a rigid slab, with imaginary modes and those under 50 cm⁻¹ raised to that, which understates the entropy of what is loosely bound. They leave out the layer's own vibrations and the entropy of its arrangements.", "°C": [200, 300, 400], "forward": {"rev-vdW-DF2_zero_point_change_to_the_top_eV": -0.06, "rev-vdW-DF2_prefactor_over_the_top_at_300_°C_per_s": "1.2e+12", "log10_rate_constant_per_s": {"rev-vdW-DF2": [2.6, 4.3, 5.5], "r²SCAN+rVV10": [2.6, 4.3, 5.5], "optB88-vdW": [0.9, 2.9, 4.3], "RPBE": [-0.8, 1.5, 3.1], "range": [3.4, 2.8, 2.4], "range_without_RPBE": [1.7, 1.4, 1.2]}}, "backward": {"rev-vdW-DF2_zero_point_change_to_the_top_eV": -0.07, "rev-vdW-DF2_prefactor_over_the_top_at_300_°C_per_s": "1.8e+12", "log10_rate_constant_per_s": {"rev-vdW-DF2": [-10.2, -6.3, -3.5], "r²SCAN+rVV10": [-10.8, -6.8, -3.9], "optB88-vdW": [-12.2, -7.9, -4.9], "RPBE": [-17.0, -11.9, -8.3], "range": [6.8, 5.6, 4.8], "range_without_RPBE": [2.0, 1.6, 1.4]}}, "from_the_gas": {"about": "Of an ideal gas that is trapped at every collision, and then either leaves or takes this step, on 15 sites a nm².", "collisions_per_site_and_s_at_10_Pa": [8400.0, 7600.0, 7000.0], "log10_chance_per_collision": {"rev-vdW-DF2": [-8.3, -7.5, -6.9], "r²SCAN+rVV10": [-8.5, -7.7, -7.1], "optB88-vdW": [-8.8, -7.9, -7.3], "RPBE": [-21.0, -18.0, -15.8], "range": [12.7, 10.5, 8.9], "range_without_RPBE": [0.5, 0.4, 0.4]}}}, "in_rev-vdW-DF2": {"apart": {"Si3H8*": "no bond to the slab", "SiH3SiH2*": "Si to 1 Si", "SiH3*": "Si to 1 Si"}, "along_the_path": {"before": {"eV_against_the_top_on_the_structures_mesh": -0.87, "parting_Si1–Si5_Å": 2.35, "bonded": "no bond to the slab"}, "top": {"eV_against_the_top_on_the_structures_mesh": 0.0, "parting_Si1–Si5_Å": 2.63, "bonded": "Si to 1 Si (×2)"}, "after": {"eV_against_the_top_on_the_structures_mesh": -1.4, "parting_Si1–Si5_Å": 3.96, "bonded": "Si to 1 Si (×2)"}}, "at_the_top": {"bonds_to_the_slab_Å": {"Si1–Si(l)": [2.74], "Si5–Si(l)": [2.61]}, "own_bonds_Å": {"Si1–H2": 1.5, "Si1–H3": 1.5, "Si1–H4": 1.52, "Si1–Si5": 2.63, "Si5–H6": 1.51, "Si5–H7": 1.51, "Si5–Si8": 2.35, "Si8–H9": 1.49, "Si8–H10": 1.49, "Si8–H11": 1.49}, "bader_charge_e": -0.04, "bader_charges_e": {"Si1": 1.77, "Si5": 1.21, "Si8": 2.04}, "work_function_eV": {"the_layer_alone": 4.54, "with_it": 4.61}, "wavenumbers_cm-1": "288i 42 54 70 91 104 120 139 174 186 375 387 415 420 495 562 592 634 721 812 838 883 903 908 925 1906 1989 1999 2078 2099 2142 2155 2161", "structure_Å": "Si1 0.00 0.00 4.47; H2 -1.39 0.57 4.60; H3 1.01 1.10 4.61; H4 0.16 -0.78 5.77; Si5 0.69 -2.19 3.19; H6 -0.64 -2.21 2.48; H7 1.95 -1.44 2.84; Si8 0.94 -3.65 5.01; H9 1.86 -2.98 5.98; H10 -0.39 -3.87 5.65; H11 1.52 -4.97 4.63; Si(l) -0.37 0.59 1.82; Si(l) 1.30 -3.52 1.04"}}, "notes": ["Si3H8* is bound differently on the clean face (Si to 1 Co; H to 1 Co (×3); Si to 1 Co and 1 Si (×2)), so the two faces' values are of unlike states.", "Si3H8* is taken as it lands from the gas, with no full bond from its Si to the slab. A form with one may be much lower, and may be the one in which it lands on another face.", "In RPBE the reactant lies above the free molecule at this structure, so barriers and rates from that state mean little there."], "doubts": ["Some of these results are doubtful; see the notes after them."], "notes_on_the_results": {"doubts": ["In rev-vdW-DF2 2 of 4 starts of Si3H8* on the clean face didn't stay as they were. The lowest of those became SiH3SiH2SiH2* + H*, 0.19 eV above the given state, which may be short-lived.", "On PET-MAD 58 of 112 starts of Si3H8* on the clean face broke up, so it may split as it lands. Its state is only the lowest that stayed whole."]}, "run_times": ["a search for a fragment's layers with the learned potential PET-MAD (120 atoms): 4,148 s on 16 vCPUs (AMD EPYC).", "anneals by molecular dynamics, and relaxations with a learned potential, and not DFT (112 atoms): 157 s on one shared H100.", "relaxations with a learned potential, and not DFT (112 atoms): 2 s on one shared H100.", "rev-vdW-DF2 relaxation of a slab in our DFT code, 5 runs (112 atoms): 84 to 104 s each on 16 vCPUs (AMD EPYC).", "rev-vdW-DF2 single point on a slab in our DFT code, with a search for lower electronic states, 4 runs (112 to 123 atoms): 28 to 774 s each on 16 vCPUs (AMD EPYC, Intel Xeon).", "a search for a fragment's poses with the learned potential PET-MAD (123 atoms): 982 s on 16 vCPUs (AMD EPYC).", "a search for a step's saddles with the learned potential PET-MAD (123 atoms): 2,902 s on 16 vCPUs (Intel Xeon).", "rev-vdW-DF2 search for a saddle and its ends in our DFT code, with the learned potential PET-MAD choosing the steps (123 atoms): 1,826 s on 16 vCPUs (Intel Xeon).", "r²SCAN+rVV10 single point on a slab in our DFT code, with a search for lower electronic states, 2 runs (112 to 123 atoms): 271 to 476 s each on 16 vCPUs (Intel Xeon).", "optB88-vdW single point on a slab in our DFT code, with a search for lower electronic states, 2 runs (112 to 123 atoms): 52 to 59 s each on 16 vCPUs (AMD EPYC, Intel Xeon).", "RPBE single point on a slab in our DFT code, with a search for lower electronic states, 2 runs (112 to 123 atoms): 97 to 110 s each on 16 vCPUs (AMD EPYC, Intel Xeon).", "rev-vdW-DF2 force constants of an adsorbate by finite differences in our DFT code, 2 runs (123 atoms): 573 to 787 s each on 16 vCPUs (Intel Xeon)."]}